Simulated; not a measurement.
{"film": "Cu", "face": "Cu(111)", "precursor": "[CuI]3", "co_reactants": ["SiH4"], "about": "A calculated cycle of thermal atomic layer deposition (ALD), in growth on one face of the film itself, so it says nothing of nucleation on another material. Its values are calculated, and use a measurement only where they say so. The precursor and the process may never have been tried, and volatility wasn't calculated. * marks an adsorbed species, (g) a gas and (s) a solid. Formulas show which atoms are joined, and no multiple bonds.", "caveat": "In rev-vdW-DF2's tests of this slab with Cl, CO and an adatom, a finer k-mesh than the energies' moved an energy of adsorption by up to 0.02 eV (1.4%), a wider cell (where the site was the same) by 0.03 eV (2.2%), and more held layers by 0.04 eV (3.0%), where the percentages are of those energies' mean size.", "series": ["Thermal ALD on Cu(111) with SiH4, in which the metal's precursor changes", "Thermal ALD on Cu(111) from [CuI]3, in which the co-reactant changes", "Thermal ALD from [CuI]3 and SiH4, in which the film or its face changes"], "conditions": "[CuI]3 at 10 Pa for 2 s, then SiH4 at 100 Pa for 10 s, each followed by 5 s in vacuum. Single CuI units are in equilibrium with larger molecules, which are taken to land as such units with no barrier.", "method": {"slab": "The slab was cut from the crystal at rev-vdW-DF2's lattice (a = 3.608 Å), and is 6.2 Å thick, with its lowest 50% of atoms held.", "dft": "Plane-wave PAW DFT in our DFT code. Each adsorbed fragment and each step was calculated alone on a slab about 11 to 14 Å wide. Learned potentials proposed poses and paths, and rev-vdW-DF2 gave the structures and the adsorbates' harmonic vibrations. r²SCAN+rVV10, optB88-vdW and RPBE are single points on those. optB88-vdW is close kin to rev-vdW-DF2, so their agreement shows little. RPBE has no dispersion, and can leave a molecule unbound on those structures, which acts as a false barrier to its landing, so its kinetics means little for bulky precursors.", "network": "The steps were listed by rule: the loss of each ligand, the scissions of small fragments, chosen transfers of H and of ligands, and the ways to volatile products. A step outside that list may be faster. A metal complex or silane that any of our cycles doses is taken only in the pose in which it lands, even where a step makes it on the face. Some have a form that is lower by 0.2 to about 2 eV, so such a step can be far too slow.", "rates": "Harmonic transition-state theory, on the adsorbates' own modes less a saddle's lowest, with those under 50 cm⁻¹ raised to that, and ideal gases with their full entropy. There's no tunnelling, and equivalent paths count once. Diffusion and a molecule's landing in its adsorbed state are assumed to have no barrier. An atom joins or leaves a solid, with no barrier, as a bare adatom. On a flat face a lone one usually lies well above the solid, so the last ligand may leave more easily at a real step or island. A metal atom can also do so with one of the face's O, as at a kink, and in a further run with one halogen. Either can give etching, which may or may not be real. Where DFT's layers of a compound film's own elements, or of Al or Zn, gather into islands, atoms also pass straight between those and the solids, which can speed etching as well as growth, though a step's values are a lone adatom's. Other atoms first have to leave theirs.", "simulation": "Our own mean-field rate equations, with 15 sites a nm² and nothing fitted to measurements, ran from the clean face for up to 100 cycles. Residues can go on building up for thousands, so even a growth that isn't marked as still changing may later fall, or stop. By-products never return, one with a metal, Si or B but no C or H leaves no faster than its vapour pressure in that functional allows (where it isn't also a reactant, and the calculated solids and 100 Pa of O2 can make it up; RPBE's is often many powers of ten above the others', and can give false etching), and the face keeps its structure. In a cycle, residues stay on top and block the face, and a solid that their chemical potentials favour is only noted. The precursor was also run by itself, on the steps that all its cycles on this face share, and once more with its metal's carbides, nitrides, oxides and phosphides free to grow and one atomic layer of the film within reach. Any carbon of its own can also become graphite, with no barrier, in a third such run, and in no other. In those three its own O, and its N except on a nitride, are crowded as its other fragments are. No other solid has a surface of its own, so the model can miss the growth of an oxide that ends a real window. The cycles ended sooner only where they repeated exactly, or were very slow to integrate. Any others are marked as still changing if their deposit varied by over 5% plus 0.005 atoms a nm² in the last 30, unless they swing. A swing's mean can depend on the time steps. Si or B that nothing takes up stays adsorbed, so its dose limits itself by assumption. Bare foreign adatoms that are under 1e-20 a site name no solid, unless the face also holds islands of them, or bare carbon chains.", "crowding": "A fragment's binding weakens as in DFT's layers of it, or of one with the same two or more atoms other than H, and steeply beyond the densest, which a small cell can make too sharp for a large ligand. Any other, and NH3, is raised by the layer's spreading pressure times its van der Waals footprint, and if it's volatile by at most its binding. Any attraction in DFT's layers is left out, unless single atoms gather into islands. A gas with a calculated vapour pressure counts as volatile above 1e-4 Pa, a sharp switch that can itself start or stop the growth. Only this cycle's own layers lend their curves, so another cycle on this face may crowd the same fragment differently. A molecule that may lie on top of the layer takes almost no room, so one that evaporates slowly can pile up past a layer. A metal complex's saddle is raised as its reactants are, and any other by the mean of its two sides. There are no hydrogen bonds between unlike species, so NH3 and H2O are hindered too much. In 5678 of our rev-vdW-DF2 calculations of a fragment or a saddle in a layer of another, made after this rule was chosen, the mean rise was 0.52 eV, and 0.80 eV by this rule, whose mean error was 0.50 eV (77% of the rises' mean size). 40% of those layers were of O, CO, Cl or F, and 75% on pure metals. A full layer can jam, since a step's products need their whole size in it, which can give a false lack of growth. Growth can be very sensitive to those sizes: making one residue 7% smaller cut one cycle's a hundredfold, and giving fragments that differ only in H their own sizes, in place of one, moved some onsets by over 200 K, in several functionals alike. The model also assumes that H crowds only H, that bare metal atoms crowd only each other, that a co-reactant's own O, N, halogen, Si, B, Al or Zn species crowd only each other (but for O beside a halide or oxide precursor), and that all the rest crowd each other. In DFT's layers those groups do crowd each other. The assumption stands in for a real layer's defects and for reactions on top of it, so the groups' amounts can add up to more than a real face holds. One further run has a single group."}, "checks_against_measurements": ["This model missed our pass mark against published processes (70% of each outcome right, and temperatures within 50 K, better than guessing their median and 75% in order). So did an earlier version, whose cases guided its changes. It ran at its own doses, on flat faces, and is fitted to no case, but wasn't built blind to any. Growth counted, self-limited or not, at any temperature that the paper tried, unless one foreign solid stayed favoured. The figures are rev-vdW-DF2's. Its new cases are too few for a pass. Of 6 processes that grew the metal, it grew it in 3, but all of those are just old cases with one more dose. In 6 that grew an oxide or a nitride, it grew no metal, but nothing else either. For 7 precursors, its temperatures of decomposition were a mean 219 K from the published ones (42% of the absolute temperature; +162 K with its sign), or 120 K (23%; +40 K) if their carbon can become graphite, against 85 K for guessing their median. Many of the published ones are only upper bounds, and one is disputed. On the old cases, which are no test of the changes, it grew the metal in 19 of the 24 that did (RPBE in 4, and rev-vdW-DF2 in 2 if every adsorbate crowds every other), and wrongly in 3 of the 11 that didn't. It was off by 78 K (16%; +58 K) in 18 lowest reported temperatures of growth, against 47 K for guessing, and by 267 K (50%; +255 K) in 8 of decomposition, or 126 K (24%; +37 K) with graphite, against 86 K. Temperatures outside 50 to 650 °C count as those ends, and without graphite 9 of the 15 precursors didn't decompose below 650 °C. Most of the processes that grew the metal burn the ligands of Ru, Rh or Ir, and none confirms the model's growth from a chloride, or of a silicide or an aluminide.", "The model also missed our pass mark on published processes for Co, Cu, Ni, Pt, W and four nitrides, with no silicide or aluminide among them. They were listed beforehand, but the model was then changed after runs on closely related cycles, and a few weren't calculated. In rev-vdW-DF2 it grew the metal in 13 of 15 that did (7 if every adsorbate crowds every other, and 4 in RPBE), though two of those were only a Cu precursor's own decomposition. The count stayed at 13 until more of nitrogen's steps were added, which made it 14, but that came after these results had been seen, so the gain is no test. It grew the metal in just 2 of 12 more that had been set aside as poorer tests. It grew a conducting nitride in 2 of 10 that did, and only from 450 °C. Of 28 that gave an oxide, another nitride or nothing, it wrongly grew the conductor in 11 (4 with that crowding), and nothing in 14. With O₂ or O₃ as the only co-reactant, all 12 processes of Co, Cu, Ni and W really gave oxides, but it gave the metal in 7. It was off by a mean 122 K (23% of the absolute temperature; +89 K with its sign) in 11 lowest reported temperatures of growth, most of all on the nitrides, against 79 K for guessing their median. In 11 temperatures of decomposition, many only bounds and none on Cu or Ni, it was off by 264 K (51%; +264 K), or 135 K (26%; +84 K) with graphite, against 66 K. Those figures count as 650 °C the 2 that didn't grow below that, and the 7 that didn't decompose (1 with graphite).", "Against the tabulated enthalpies of 26 whole reactions of 12 precursors (halides, carbonyls and RuO₄), for each molecule of precursor, the mean absolute error was 1.57 eV (47% of the mean size) in rev-vdW-DF2, 1.59 (47%) in r²SCAN+rVV10, 1.94 (57%) in optB88-vdW and 1.76 (52%) in RPBE. Every one was too far uphill in every method, so the methods' spread doesn't show this error. VASP repeated three of them in all but RPBE, and was a further 0.05 to 0.36 eV uphill (2% to 13% of the error). In rev-vdW-DF2, 93 differences between them of over 0.3 eV (5.1 on average) were 15% off, and 95% had the right sign. So rev-vdW-DF2 missed our pass mark (0.5 eV and 15%). For 3 that burn two precursors' ligands, the mean absolute error was 5.53 eV (8.9% of the mean size) in rev-vdW-DF2, 4.46 (7.1%) in r²SCAN+rVV10, 5.67 (9.1%) in optB88-vdW and 4.88 (7.8%) in RPBE. So rev-vdW-DF2 missed our pass mark (the same).", "Against 15 barriers of small molecules on Ru, Rh, Ir and NiAl, derived from measurements (three are those of functionals that match molecular beams, one of them RPBE), the mean absolute error was 0.41 eV (46% of the mean size) in rev-vdW-DF2, 0.50 (55%) in r²SCAN+rVV10, 0.35 (39%) in optB88-vdW and 0.16 (18%) in RPBE. On average rev-vdW-DF2 put the 7 from the gas 0.56 eV (77%) too low, the 5 splittings on the surface 0.29 eV (31%) too low and the 3 recombinations 0.28 eV (22%) too high. In rev-vdW-DF2, 29 differences between them of over 0.2 eV (0.87 on average) were 58% off, and 86% had the right sign. So rev-vdW-DF2 missed our pass mark (0.2 eV and 25%, with differences under 50% off and 85% right in sign). RPBE met it. Trends between faces are barely tested. No measured case had a halogen, a precursor or a large ligand, or was on Mo or a silicide.", "Against 9 binding energies of H, O and small molecules on Ru, Rh and Ir, derived from measurements, the mean absolute error was 0.33 eV (29% of the mean size) in rev-vdW-DF2, 0.49 (43%) in r²SCAN+rVV10, 0.33 (29%) in optB88-vdW and 0.29 (25%) in RPBE. In rev-vdW-DF2, all of them were too strong. RPBE's error is mostly that of NH₃ and two alkanes, which it binds too weakly or not at all. In rev-vdW-DF2, 7 differences between them of over 0.2 eV (0.61 on average) were 25% off, and 100% had the right sign. So rev-vdW-DF2 missed our pass mark (0.2 eV and 25%, with differences under 50% off and 85% right in sign). Trends between faces are barely tested. No measured case had a halogen, a precursor or a large ligand, or was on Mo or a compound."], "this_network": {"fragments": 22, "steps": {"with a saddle": 16, "with no saddle on their lowest proposed path": 3, "with an estimated top": 5, "dropped, since a fragment of theirs falls apart by itself": 3, "left out for want of a value": 2}, "layers": 5, "left_out": ["SiI* + H* → HI* + Si*", "SiH4* + I* → SiH3* + HI*"]}, "how_steps_are_given": "Each functional's list is the reaction energy and the barrier (electronic, in eV), and log10 of the rate constant per second at 200, 300 and 400 °C. All are for the bare face, and count from reactants that lie apart, so crowding changes them. A rate is the constant times each reactant's coverage, and a landing's is for one site at its dose's pressure. The bonds and the prefactor are rev-vdW-DF2's, and the prefactor goes with the electronic barrier at 300 °C. The lists of fastest steps rank only scissions, chosen transfers and desorption, and not additions or most other reverse steps, which may be faster.", "cycle": {"simulation": "rev-vdW-DF2's at 275 °C", "outcome": "self-limited growth, with solid Cu15Si4 favoured", "its last cycle's balance for each Cu atom, to two figures, without traces but with side reactions, which an endless supply of gas can make huge": "0.33 [CuI]3(g) + 0.25 SiH4(g) → Cu(s) + 0.25 SiI4(g) + 0.5 H2(g)", "doubt": "For its gases to leave at 275 °C, the model's crowding has to weaken their binding: SiI4's by at least 1.6 eV. On a real face they may stay, or react in another way.", "route": "One closed route along that cycle's net flows, for one unit of Cu. Others run beside it, so its net reaction needn't be the balance.", "net": {"reaction": "1/3 [CuI]3(g) + 1/4 SiH4(g) → Cu(s) + 1/4 SiI4(g) + 1/2 H2(g)", "electronic energy, and free energy at 200, 300 and 400 °C with each gas at 1 bar, in eV": {"rev-vdW-DF2": [-0.56, -0.55, -0.55, -0.55], "r²SCAN+rVV10": [-0.67, -0.66, -0.66, -0.66], "optB88-vdW": [-0.52, -0.51, -0.51, -0.5], "RPBE": [-0.22, -0.21, -0.21, -0.21]}, "agreement": "The functionals agree on the sign at 300 °C, where they differ by up to 0.45 eV, or 93% of its mean size.", "by_other_methods": {"about": "Enthalpy at 298 K, partly from measurement. The gases and the solid's free atoms are in each method, in Gaussians, with rev-vdW-DF2's vibrations. The atoms condense by their elements' measured enthalpies of sublimation (CRC Handbook, 2000), and a compound forms from its elements in rev-vdW-DF2. It has no spin–orbit coupling, whose lowering of a heavy atom would put deposition further downhill. No rate or simulation uses it. Against the tabulated enthalpies of 12 reductions of gaseous halides and oxides by H₂, the mean absolute error was 0.46 eV (20% of the mean size) in ωB97M-V, 0.55 (23%) in ωB97M(2) and 0.35 (15%) in CCSD(T). So ωB97M-V missed our pass mark (0.5 eV and 15%). On the 26 reactions by which the slabs' methods were checked, the mean absolute error was 0.72 eV (21% of the mean size) in ωB97M-V, 0.85 (25%) in ωB97M(2) and 0.32 (9.4%) in CCSD(T). On the 3 that burn ligands, the mean absolute error was 1.68 eV (2.7% of the mean size) in ωB97M-V, 1.68 (2.7%) in ωB97M(2) and 0.32 (2.1%) in CCSD(T) (on the 1 that gave a value). No scored case had Rh or Ir.", "enthalpy_at_25_°C_eV": {"CCSD(T)": -0.15, "ωB97M-V": -0.33, "ωB97M(2)": -0.11}}}, "doses": [{"dose": "[CuI]3", "sum": "1/3 [CuI]3(g) + 1/4 Si* → Cu(s) + 1/4 SiI4(g)", "steps": [{"step": "[CuI]3(g) → 3 CuI*", "times": "1/3", "rev-vdW-DF2": [-2.55, 0.0, 3.5, 3.5, 3.5], "r²SCAN+rVV10": [-3.31, 0.0, 3.5, 3.5, 3.4], "optB88-vdW": [-2.56, 0.0, 3.5, 3.5, 3.4], "RPBE": [-0.54, 0.0, 3.5, 3.5, 3.0]}, {"step": "CuI* → Cu* + I*", "rev-vdW-DF2": [0.04, 0.12, 11.0, 11.2, 11.4], "r²SCAN+rVV10": [0.05, 0.14, 10.8, 11.1, 11.2], "optB88-vdW": [0.04, 0.12, 11.0, 11.2, 11.4], "RPBE": [0.04, 0.15, 10.7, 11.0, 11.2], "bonds_at_the_saddle": "Cu–I 3.35 Å", "log10_prefactor": 12.3}, {"step": "Si* + I* → SiI*", "times": "1/4", "rev-vdW-DF2": [0.29, 0.49, 7.0, 7.9, 8.6], "r²SCAN+rVV10": [0.43, 0.65, 5.3, 6.5, 7.4], "optB88-vdW": [0.27, 0.46, 7.3, 8.2, 8.8], "RPBE": [-0.1, 0.27, 9.4, 9.9, 10.3], "bonds_at_the_saddle": "Si–I 2.54 Å", "log10_prefactor": 12.3}, {"step": "SiI* + 3 I* → SiI4(g)", "times": "1/4", "note": "No minimum was found for SiI4*, whose pieces stand for it.", "rev-vdW-DF2": [3.62, 3.62, -21.3, -14.7, -10.2], "r²SCAN+rVV10": [4.59, 4.59, -31.7, -23.3, -17.5], "optB88-vdW": [3.54, 3.54, -20.5, -14.1, -9.7], "RPBE": [1.87, 1.87, -2.7, 0.6, 2.9], "log10_prefactor": 17.1}, {"step": "Cu* → Cu(s)", "reaction_energy_eV": {"rev-vdW-DF2": -0.81, "r²SCAN+rVV10": -0.97, "optB88-vdW": -0.76, "RPBE": -0.7}}]}, {"dose": "SiH4", "sum": "1/4 SiH4(g) → 1/2 H2(g) + 1/4 Si*", "steps": [{"step": "SiH4(g) → SiH4*", "times": "1/4", "rev-vdW-DF2": [-0.28, 0.0, 5.2, 5.1, 5.0], "r²SCAN+rVV10": [-0.64, 0.0, 5.2, 5.1, 5.1], "optB88-vdW": [-0.17, 0.0, 4.5, 4.3, 4.2], "RPBE": [0.36, 0.36, -1.1, -0.4, 0.2]}, {"step": "SiH4* → SiH3* + H*", "times": "1/4", "rev-vdW-DF2": [-0.46, 0.03, 13.0, 13.1, 13.1], "r²SCAN+rVV10": [-0.52, 0.01, 13.0, 13.1, 13.1], "optB88-vdW": [-0.45, 0.05, 13.0, 13.0, 13.1], "RPBE": [-0.47, 0.04, 13.0, 13.1, 13.1], "bonds_at_the_saddle": "Si–H 1.95 Å", "log10_prefactor": 13.3}, {"step": "SiH3* → SiH2* + H*", "times": "1/4", "rev-vdW-DF2": [0.1, 0.38, 9.1, 9.7, 10.1], "r²SCAN+rVV10": [-0.04, 0.28, 10.1, 10.6, 10.8], "optB88-vdW": [0.18, 0.48, 8.1, 8.8, 9.4], "RPBE": [0.2, 0.5, 7.8, 8.6, 9.2], "bonds_at_the_saddle": "Si–H 2.16 Å", "log10_prefactor": 13.0}, {"step": "SiH2* → SiH* + H*", "times": "1/4", "rev-vdW-DF2": [-0.03, 0.25, 11.1, 11.4, 11.7], "r²SCAN+rVV10": [-0.07, 0.24, 11.1, 11.5, 11.8], "optB88-vdW": [-0.01, 0.28, 10.6, 11.1, 11.4], "RPBE": [-0.03, 0.25, 11.0, 11.4, 11.7], "bonds_at_the_saddle": "Si–H 2.06 Å", "log10_prefactor": 13.6}, {"step": "SiH* → Si* + H*", "times": "1/4", "rev-vdW-DF2": [0.19, 0.45, 8.9, 9.7, 10.2], "r²SCAN+rVV10": [0.19, 0.49, 8.4, 9.3, 9.9], "optB88-vdW": [0.23, 0.49, 8.5, 9.3, 9.9], "RPBE": [0.3, 0.55, 7.9, 8.8, 9.4], "bonds_at_the_saddle": "Si–H 2.04 Å", "log10_prefactor": 13.6}, {"step": "2 H* → H2*", "times": "1/2", "rev-vdW-DF2": [0.37, 0.91, 4.5, 6.2, 7.4], "r²SCAN+rVV10": [0.67, 1.01, 3.6, 5.4, 6.7], "optB88-vdW": [0.27, 0.94, 4.3, 6.0, 7.2], "RPBE": [0.19, 0.94, 4.3, 6.0, 7.2], "bonds_at_the_saddle": "H–H 1.00 Å", "log10_prefactor": 14.2}, {"step": "H2* → H2(g)", "times": "1/2", "rev-vdW-DF2": [0.04, 0.04, 11.2, 11.1, 11.0], "r²SCAN+rVV10": [0.05, 0.05, 11.1, 11.1, 11.0], "optB88-vdW": [0.05, 0.05, 11.1, 11.0, 11.0], "RPBE": [-0.02, 0.0, 11.9, 11.6, 11.5], "log10_prefactor": 11.4}]}]}, "competing_reactions": {"fastest_steps_of_each_reactant_and_ligand": {"CuI*": [{"step": "CuI* → Cu* + I*", "values": "as above"}, {"step": "CuI* + Si* → Cu* + SiI*", "note": "Its top isn't a converged saddle, but is held where a learned potential's was.", "rev-vdW-DF2": [0.32, 0.32, 9.3, 10.0, 10.5], "r²SCAN+rVV10": [0.48, 0.48, 7.7, 8.6, 9.3], "optB88-vdW": [0.31, 0.31, 9.5, 10.1, 10.6], "RPBE": [-0.06, 0.0, 13.0, 13.1, 13.1], "log10_prefactor": 12.9}, {"step": "CuI* + SiH3* → Cu* + SiH3I*", "rev-vdW-DF2": [0.99, 1.02, 1.3, 3.1, 4.4], "r²SCAN+rVV10": [1.08, 1.11, 0.4, 2.4, 3.8], "optB88-vdW": [1.05, 1.08, 0.7, 2.7, 4.0], "RPBE": [1.0, 1.12, 0.2, 2.3, 3.7], "bonds_at_the_saddle": "Cu–I 3.79 Å, I–Si 2.86 Å", "log10_prefactor": 12.1}, {"step": "CuI* → CuI(g)", "rev-vdW-DF2": [2.61, 2.61, -11.3, -6.6, -3.3], "r²SCAN+rVV10": [3.13, 3.13, -16.8, -11.2, -7.2], "optB88-vdW": [2.61, 2.61, -11.3, -6.6, -3.3], "RPBE": [1.72, 1.72, -1.8, 1.2, 3.3], "log10_prefactor": 16.3}], "SiH4*": [{"step": "SiH4* → SiH3* + H*", "values": "as above"}, {"step": "SiH4* → SiH4(g)", "rev-vdW-DF2": [0.28, 0.28, 12.5, 12.9, 13.1], "r²SCAN+rVV10": [0.64, 0.64, 8.6, 9.7, 10.5], "optB88-vdW": [0.17, 0.17, 13.0, 13.1, 13.1], "RPBE": [-0.36, 0.0, 13.0, 13.1, 13.1], "log10_prefactor": 15.4}]}, "the_precursor_alone": {"about": "One dose and purge of the precursor on the clean face at 400 °C, in rev-vdW-DF2's simulation.", "gases_given_off_less_taken_up_per_nm2": {"[CuI]3(g)": -2.1, "I2(g)": 1.7, "[CuI]2(g)": -0.64, "CuI(g)": -0.59, "I(g)": 0.079, "[CuI]4(g)": -0.0055}, "left_on_each_nm2": {"I*": 4.8}, "doubt": "For its gases to leave at 400 °C, the model's crowding has to weaken their binding: I2's by at least 1.2 eV. On a real face they may stay, or react in another way.", "one_of_its_routes": "[CuI]3(g) → 3 Cu(s) + 3/2 I2(g)", "steps": [{"step": "[CuI]3(g) → 3 CuI*", "values": "as above"}, {"step": "CuI* → Cu* + I*", "times": "3", "values": "as above"}, {"step": "2 I* → I2(g)", "times": "3/2", "note": "No minimum was found for I2*, whose pieces stand for it.", "rev-vdW-DF2": [3.47, 3.47, -20.9, -14.6, -10.2], "r²SCAN+rVV10": [4.16, 4.16, -28.3, -20.7, -15.4], "optB88-vdW": [3.44, 3.44, -20.6, -14.4, -10.0], "RPBE": [2.46, 2.46, -10.2, -5.8, -2.7], "log10_prefactor": 15.9}, {"step": "Cu* → Cu(s)", "times": "3", "values": "as above"}]}, "by_thermodynamics": {"about": "Each reactant's most favourable overall reaction by itself or with the film, whatever its rate, among the calculated solids and this network's gases, by rev-vdW-DF2's free energy at 300 °C.", "[CuI]3": {"reaction": "[CuI]3(g) → 3 CuI(s)", "electronic energy, and free energy at 200, 300 and 400 °C with each gas at 1 bar, in eV": {"rev-vdW-DF2": [-1.63, -0.72, -0.54, -0.37], "r²SCAN+rVV10": [-2.12, -1.21, -1.03, -0.86], "optB88-vdW": [-1.81, -0.91, -0.73, -0.56], "RPBE": [0.29, 1.19, 1.37, 1.54]}, "agreement": "The functionals disagree on the sign at 300 °C, where they differ by up to 2.40 eV, or 262% of its mean size."}, "SiH4": {"reaction": "15/4 Cu(s) + SiH4(g) → 1/4 Cu15Si4(s) + 2 H2(g)", "electronic energy, and free energy at 200, 300 and 400 °C with each gas at 1 bar, in eV": {"rev-vdW-DF2": [-0.49, -1.08, -1.19, -1.31], "r²SCAN+rVV10": [-0.6, -1.19, -1.3, -1.42], "optB88-vdW": [-0.25, -0.84, -0.95, -1.07], "RPBE": [-0.31, -0.9, -1.01, -1.13]}, "agreement": "The functionals agree on the sign at 300 °C, where they differ by up to 0.35 eV, or 31% of its mean size."}}, "decomposition_in_the_gas": {"method": "Single points in Gaussian bases in our DFT code, on PBE0-D3(BJ) structures, for the single steps that a search with the learned potential OrbMol-v2 found likeliest. Saddles have transition-state theory's rates, and bonds that break without one a ceiling, from rejoining at every collision. The rates are for 10 Pa of the vapour in 100 Pa of N2, and are forward ones alone, so less is lost where the products rejoin. Surfaces, chains and routes of several steps aren't counted, and can be far faster. Against 5 measured rates of silanes' and aluminium alkyls' eliminations at high pressure, the rates were off by a mean factor of 18.1 in ωB97M-V, 19.8 in PBE0-D3(BJ) and 86.0 in r²SCAN-D4. As free-energy barriers, in ωB97M-V, 8 differences between them of over 0.2 eV (0.68 on average) were 29% off, and 100% had the right sign. So ωB97M-V missed our pass mark (tenfold, with differences under 50% off and 85% right in sign). No transition metal's rate was checked, nor the slowing at low pressure. These rates aren't in the simulation.", "[CuI]3": {"fastest_at_400_°C": "CuI → Cu + I", "doubts": ["These are the rates of the route through single CuI alone, and neither the vapour's rate nor a ceiling on it: at 300 °C it's mostly oligomers, which may decompose far faster by themselves."], "log10 of the calculated channels' forward rate per second at 200, 300 and 400 °C": {"ωB97M-V": [-33.1, -24.8, -18.9], "PBE0-D3(BJ)": [-33.4, -25.0, -19.1], "r²SCAN-D4": [-36.4, -27.5, -21.3], "ωB97M(2)": [-36.5, -27.6, -21.3]}, "notes_on_the_results": {"doubts": ["The splitting of Cu2I2 or Cu3I3 or Cu4I4 isn't counted as decomposition. In ωB97M-V, under 0.1% of the formula units in 10 Pa are single CuI at 100 °C, and under 0.1% at 400 °C. The total lacks their reactions with each other, and the oligomers' own channels."]}}, "SiH4": {"fastest_at_400_°C": "SiH4 → SiH2 + H2", "doubts": ["This molecule is one of the check's. At 837 °C and high pressure, ωB97M-V's rate for single molecules is 7.4 times too slow."], "log10 of the calculated channels' forward rate per second at 200, 300 and 400 °C": {"ωB97M-V": [-13.9, -9.4, -6.3], "PBE0-D3(BJ)": [-14.8, -10.2, -6.9], "r²SCAN-D4": [-15.2, -10.5, -7.2], "ωB97M(2)": [-14.9, -10.2, -7.0], "CCSD(T)": [-14.4, -9.8, -6.7]}}}}, "simulated_growth": {"about": "Simulated every 25 °C. Growth is the metal's atoms a nm² in the last cycle, and counts from 0.15. It's unlimited, as in chemical vapour deposition, if it's over 30 or if a dose of the precursor by itself still deposits over a quarter as much after 200 to 1,900 s of it, on the shared steps, which lack any traps or routes that this cycle's add. That deposit may then still be changing, by tenfold or more. What one reactant deposits otherwise is named at about that share, and etching is a net loss of the metal. Such rates assume an endless supply of gas. Self-limited growth needn't be saturated, since the cycle may clear the residues that stop a reactant by itself. A window is where growth is self-limited, the metal's share of the deposit is within 9 at.% of the film's, the precursor doesn't go on depositing with its residues, and no foreign solid is named. One is named only if it's favoured at the end of every dose (in unlimited growth, of the precursor's), among the elements and the incomplete set of compounds, nearly all binary, that were calculated. The face also has to hold over one atom a nm² of each of its foreign elements, even if only in whole ligands, so a solid may be favoured within a window too. Of several, the one that gains most for each of its atoms is named, though another may be more stable. Wherever growth passed those tests as self-limited, up to five cycles were also run with the precursor's dose 100 times as long, and likewise with that of any co-reactant with Al or Zn. The precursor's part of a deposit is its metal, and that co-reactant's is all the rest. Unless that part was then under 4.5 atoms a nm², or under 7.5 times the usual growth, whole runs followed with the dose 10 and 100 times as long, and one that swings gives its mean. A rise from one length to the next is steep if each usual dose's length adds over 0.15 atoms a nm², and over a quarter of the usual growth. Growth doesn't count as self-limited where that part passes 45 atoms a nm² (80 for the precursor on a metal, with a co-reactant of Si or B, or with one of Al or Zn where the precursor alone deposits under 0.15) with or after a steep rise, even if it then levels off. Where the hundredfold dose gave under 45, but over 13.5 and over 22.5 times the usual growth, a dose 1,000 times as long was run too, which counts only if its own rise is steep. All those runs start from the clean face, which a longer dose can poison sooner, so a rise can be missed. The amounts are given up to 400 °C, and not for the further runs. All four functionals put every checked deposition from a halide, a carbonyl or RuO4 too far uphill, by about half of its enthalpy's mean size, so a lack of growth, or etching, may be false even where they agree.", "doubt": "For this halide the functionals may err downhill. rev-vdW-DF2's enthalpy of 1/4 [CuI]4(g) → Cu(s) + 1/2 I2(g) at 25 °C is 0.16 eV, 62% under ωB97M-V's 0.42 (which uses the metal's measured sublimation), and optB88-vdW's is near it. So their growth, above all by the precursor alone, may be false or begin too cold. In rev-vdW-DF2 CuI's dose is over 10,000 times its vapour pressure at 50 to 175 °C, so it would probably just condense there. The model doesn't let it, so any growth there may be false.", "rev-vdW-DF2": {"outcomes": {"50 to 100 °C": "no growth of Cu, with solid Si favoured", "125 °C": "self-limited growth, with solid Si favoured", "150 to 325 °C": "self-limited growth, with solid Cu15Si4 favoured", "350 to 400 °C": "growth, with solid Cu15Si4 favoured; the deposit rises steeply with a longer dose of [CuI]3, to several layers", "425 °C": "unlimited growth, with solid Cu15Si4 favoured", "450 to 650 °C": "unlimited growth"}, "°C": [100, 150, 200, 250, 300, 350, 400], "Cu in a cycle": [0.085, 0.27, 0.48, 0.93, 2.5, 7.6, 20], "Cu from the precursor alone": [0, 0, 0, 0.0058, 0.1, 0.65, 3.5], "atoms a nm² in a cycle with longer doses of [CuI]3": {"200 °C": {"times as long": [1, 10, 100], "Cu": [0.48, 1.0, 5.0]}, "225 °C": {"times as long": [1, 10, 100], "Cu": [0.65, 2.0, 12]}, "250 °C": {"times as long": [1, 10, 100, 1000], "Cu": [0.93, 3.8, 25, 60]}, "275 °C": {"times as long": [1, 10, 100, 1000], "Cu": [1.5, 7.9, 44, 72]}, "300 °C": {"times as long": [1, 10, 100], "Cu": [2.5, 15, 59]}, "325 °C": {"times as long": [1, 10, 100], "Cu": [4.3, 26, 69]}, "350 °C": {"times as long": [1, 10, 100], "Cu": [7.6, 43, 100]}, "375 °C": {"times as long": [1, 10, 100], "Cu": [12, 60, 180]}, "400 °C": {"times as long": [1, 10, 100], "Cu": [20, 77, 360]}}, "at_100_°C_where_the_cycles_give_no_growth": {"left_on_each_nm2": {"Si*": 14, "I*": 5.2}, "most_limiting_step": "[CuI]3(g) → 3 CuI*, in the dose and purge of [CuI]3. Its barrier on the bare face is 0.00 eV. Made ten times faster both ways, it raises the growth a few cycles later from 0.085 to 0.13, the most of 9 tried that pile up no residue. Over the last 20 of 200 more cycles the mean growth is 0.13 with that haste, and 0.085 without."}}, "r²SCAN+rVV10": {"outcomes": {"50 to 175 °C": "no growth of Cu, with solid Si favoured", "200 to 400 °C": "self-limited growth, with solid Cu15Si4 favoured", "425 to 450 °C": "growth, with solid Cu15Si4 favoured; the deposit rises steeply with a longer dose of [CuI]3, to several layers", "475 to 625 °C": "unlimited growth, with solid Cu15Si4 favoured", "650 °C": "unlimited growth"}, "°C": [100, 150, 200, 250, 300, 350, 400], "Cu in a cycle": [0, 0.013, 0.24, 0.46, 0.64, 1.0, 2.2], "Cu from the precursor alone": [0, 0, 0, 0, 0, 0.034, 0.26], "atoms a nm² in a cycle with longer doses of [CuI]3": {"300 °C": {"times as long": [1, 10, 100], "Cu": [0.64, 1.2, 6.0]}, "325 °C": {"times as long": [1, 10, 100], "Cu": [0.78, 2.1, 12]}, "350 °C": {"times as long": [1, 10, 100, 1000], "Cu": [1.0, 3.8, 24, 71]}, "375 °C": {"times as long": [1, 10, 100, 1000], "Cu": [1.4, 6.7, 41, 110]}, "400 °C": {"times as long": [1, 10, 100], "Cu": [2.2, 12, 62]}}, "at_175_°C_where_the_cycles_give_no_growth": {"left_on_each_nm2": {"Si*": 14, "I*": 5.4}, "most_limiting_step": "Si* + I* → SiI*, in the dose and purge of SiH4. Its barrier on the bare face is 0.65 eV. Made ten times faster both ways, it raises the growth a few cycles later from 0.091 to 0.21, the most of 9 tried that pile up no residue. Over the last 20 of 200 more cycles the mean growth is 0.21 with that haste, and 0.091 without."}}, "optB88-vdW": {"outcomes": {"50 to 75 °C": "no growth of Cu, with solid Si favoured", "100 to 150 °C": "self-limited growth, with solid Si favoured", "175 to 275 °C": "self-limited growth, with solid Cu15Si4 favoured", "300 to 350 °C": "self-limited growth", "375 to 650 °C": "unlimited growth"}, "°C": [100, 150, 200, 250, 300, 350, 400], "Cu in a cycle": [0.18, 0.32, 0.81, 2.5, 8.6, 22, 46], "Cu from the precursor alone": [0, 0, 0, 0.01, 0.14, 0.85, 4.5], "atoms a nm² in a cycle with longer doses of [CuI]3": {"175 °C": {"times as long": [1, 10, 100], "Cu": [0.49, 1.7, 11]}, "200 °C": {"times as long": [1, 10, 100, 1000], "Cu": [0.81, 3.9, 26, 56]}, "225 °C": {"times as long": [1, 10, 100], "Cu": [1.4, 8.5, 47]}, "250 °C": {"times as long": [1, 10, 100], "Cu": [2.5, 16, 57]}, "275 °C": {"times as long": [1, 10, 100], "Cu": [4.7, 30, 59]}}, "at_75_°C_where_the_cycles_give_no_growth": {"left_on_each_nm2": {"Si*": 14, "I*": 5.2, "H*": 0.056}, "most_limiting_step": "SiH2I2* → SiH2I2(g), in the dose and purge of SiH4. Its barrier on the bare face is 2.05 eV. Made ten times faster both ways, it raises the growth a few cycles later from 0.11 to 0.21, the most of 9 tried that pile up no residue. Over the last 20 of 200 more cycles the mean growth is 0.21 with that haste, and 0.11 without."}}, "RPBE": {"outcomes": {"50 to 225 °C": "no growth of Cu, with solid Cu15Si4 favoured", "250 to 300 °C": "self-limited growth, with solid Cu15Si4 favoured", "325 to 375 °C": "unlimited growth, with solid Cu15Si4 favoured", "400 to 650 °C": "unlimited growth"}, "°C": [100, 150, 200, 250, 300, 350, 400], "Cu in a cycle": [0.017, 0.008, 0.048, 0.4, 2.3, 9.7, 35], "Cu from the precursor alone": [0, 0, 0.0052, 0.064, 0.5, 2.6, 11], "atoms a nm² in a cycle with longer doses of [CuI]3": {"250 °C": {"times as long": [1, 10, 100], "Cu": [0.4, 1.8, 14]}, "275 °C": {"times as long": [1, 10, 100, 1000], "Cu": [1.1, 4.9, 32, 210]}, "300 °C": {"times as long": [1, 10, 100], "Cu": [2.3, 12, 70]}}, "at_225_°C_where_the_cycles_give_no_growth": {"left_on_each_nm2": {"Si*": 14, "I*": 4.4}, "most_limiting_step": "[CuI]2(g) → 2 CuI*, in the dose and purge of [CuI]3. Its barrier on the bare face is 0.00 eV. Made ten times faster both ways, it raises the growth a few cycles later from 0.13 to 0.28, the most of 9 tried that pile up no residue. Over the last 20 of 200 more cycles the mean growth is 0.28 with that haste, and 0.13 without."}}, "rev-vdW-DF2, if every adsorbate crowds every other": {"50 to 325 °C": "no growth of Cu, with solid Si favoured", "350 to 450 °C": "unlimited growth, with solid Cu15Si4 favoured", "475 to 625 °C": "unlimited growth", "650 °C": "unlimited growth, with solid Si favoured"}, "rev-vdW-DF2, if a metal atom can join or leave the film with one halogen, as at a kink": {"50 to 100 °C": "no growth of Cu, with solid Si favoured", "125 °C": "self-limited growth, with solid Si favoured", "150 to 325 °C": "self-limited growth, with solid Cu15Si4 favoured", "350 to 400 °C": "growth, with solid Cu15Si4 favoured; the deposit rises steeply with a longer dose of [CuI]3, to several layers", "425 °C": "unlimited growth, with solid Cu15Si4 favoured", "450 to 650 °C": "unlimited growth"}}, "one_simulated_cycle": {"about": "Cycle 3 of rev-vdW-DF2's simulation at 275 °C, on each nm². Only the largest amounts are given.", "doses": [{"dose": "[CuI]3", "gases_given_off_less_taken_up": {"[CuI]3(g)": -0.48, "SiI4(g)": 0.27, "[CuI]2(g)": -0.0054}, "left_after_its_purge": {"Si*": 14, "I*": 5.1}}, {"dose": "SiH4", "gases_given_off_less_taken_up": {"H2(g)": 0.73, "SiH4(g)": -0.37, "SiI4(g)": 0.092}, "left_after_its_purge": {"Si*": 14, "I*": 4.7}}]}, "simulated_window_up_to_400_°C": {"rev-vdW-DF2": "none", "r²SCAN+rVV10": "none", "optB88-vdW": "300 to 350 °C", "RPBE": "none", "agreement": "The functionals disagree on whether there is one.", "rev-vdW-DF2, if every adsorbate crowds every other": "none", "rev-vdW-DF2, if the steps whose tops weren't found have no barrier": "none", "rev-vdW-DF2, if a metal atom can join or leave the film with one halogen, as at a kink": "none", "self-limited growth, without the window's other conditions": {"rev-vdW-DF2": "125 to 325 °C", "r²SCAN+rVV10": "200 to 400 °C", "optB88-vdW": "100 to 350 °C", "RPBE": "250 to 300 °C"}}}